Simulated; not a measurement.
{"property": "migration barrier of a dopant or an impurity", "host": "SnO", "host_structure": "tetragonal", "guest": "In", "defect": "interstitial In", "charge": 1, "unpaired_electrons": 0, "choice_of_charge": "A rough first look in r²SCAN tried the charges +3 and +1. This one was taken as the lowest of those over part of the gap. It needn't be the stable one at a given Fermi level.", "definition": "The highest point of the lowest path that was found on which the guest can travel without end in at least one direction, counted from the defect's lowest form (a form is a relaxed local minimum), at a fixed charge and spin. As for diffusion in equilibrium, the path needn't pass through that form, though a guest that starts there has to get out of it first. The guest may take a host atom's site while that atom stays beside it (within 3.3 Å for the lowest form, unless the path has a lower one, and about 4.7 Å on the way, or 0.3 Å more in the larger cell). It leaves out the energy to form the defect, and any trapping at others.", "method": "Plane-wave PAW DFT in our DFT code, on the host's r²SCAN lattice, with the supercell fixed and all atoms free. Forms were relaxed from many starts and joined by climbing-image elastic bands, in r²SCAN at 420 eV, in 64 sites with one mean-value k-point. The search then went on from its low forms and hops in 216 sites with one mean-value k-point. In all it took 129 relaxations and 119 bands in r²SCAN. r²SCAN's barrier is from single points on the deciding structures, at 520 eV with 2×2×2 k-points. HSE06's adds to each of those the change from r²SCAN to HSE06 in the 64-site cell, where both relaxed the forms and the bands. HSE06 had no search of its own. The barrier has no spin polarisation. Single points at 420 eV, with the searches' k-points, then tested the lowest form and the highest saddle against r²SCAN's triplet and, if that lay under 2.5 eV above, against a start with opposite spins. Warnings about magnetism can come from those. A charged cell has a uniform background, and no correction, which would nearly cancel in a barrier. There is no zero-point, thermal, spin–orbit or added dispersion term.", "known_errors": "Against measured barriers of interstitials, r²SCAN missed 13 in covalent semiconductors, mostly silicon, by 0.11 eV on average (at worst 0.75 too low); 5 of H, Li and He in TiO₂, SnO₂ and In₂O₃ by 0.42 eV on average (at worst 1.15 too low); and 10 loosely measured ones, most in nitrides, by 0.43 eV on average (at worst 1.15 too low). HSE06 did about as well. None was of a halogen or in HfO₂, ZrO₂ or Al₂O₃, and a measured barrier can include trapping or be along a harder direction. The search can miss a lower form or path. A second one, with other random starts and twice the effort, moved 3 of 97 barriers by over 0.1 eV. VASP, on the same structures, came within 0.02 eV of 18 r²SCAN barriers of closed-shell defects in hosts with a gap, on average, and 0.11 at worst.", "migration_barrier_eV": {"r2SCAN": 0.51, "HSE06": 0.57}, "r2SCAN_barrier_is_for_travel": "within the (0 0 1) plane", "directions": {"about": "These are r²SCAN's as relaxed, and those by extent count from form A. Directions and planes are in the conventional cell, and stand for their equivalents, which together may span more dimensions than one path does. All but the lowest had a lighter search, and so are upper bounds.", "r2SCAN_barriers_by_extent_of_travel_eV": {"within the (0 0 1) plane": 0.51, "in all three dimensions": 1.37}, "if_it_never_rests_on_a_host_site": {"r2SCAN_barrier_eV": 0.49, "from_a_form_whose_r2SCAN_energy_is_eV": 0.02, "which_is": "In 0.9 Å from a site of Sn, with a displaced Sn atom 2.6 Å from it. Nearest to the guest are 4 O at 2.15 Å and 1 Sn at 2.64 Å."}}, "path": {"about": "Structures and energies here are r²SCAN's as relaxed, before the final single points, and energies count from form A. A letter stands for all of a form's copies by symmetry, and a hop may be taken either way. Up to five of the lowest forms are listed, with those on the path. Other atoms than those named may lie well off their sites.", "forms": {"A": {"r2SCAN_energy_eV": 0.0, "is": "In 0.3 Å from a site of Sn, with a displaced Sn atom 2.8 Å from it. Nearest to the guest are 4 O at 2.16 to 2.36 Å."}, "B": {"r2SCAN_energy_eV": 0.02, "is": "In 0.9 Å from a site of Sn, with a displaced Sn atom 2.6 Å from it. Nearest to the guest are 4 O at 2.15 Å and 1 Sn at 2.64 Å."}, "C": {"r2SCAN_energy_eV": 0.16, "is": "In between the sites. Nearest to the guest are 1 Sn at 2.68 Å, 4 Sn at 2.95 Å and 4 O at 3.11 to 3.12 Å."}, "D": {"r2SCAN_energy_eV": 0.27, "is": "In 0.5 Å from a site of Sn, with a displaced Sn atom 2.7 Å from it. Nearest to the guest are 4 O at 2.12 to 2.32 Å."}, "E": {"r2SCAN_energy_eV": 0.33, "is": "In between the sites. Nearest to the guest are 1 O at 2.33 Å and 4 Sn at 2.76 to 2.86 Å."}}, "hops": [{"hop": 1, "between": ["E", "A"], "largest_moves": "Sn by 2.2 Å and In by 2.2 Å", "r2SCAN_energies_along_it_eV": [0.33, 0.47, 0.51, 0.4, 0.35, 0.36, 0.18, 0.0], "is_the_highest": true}, {"hop": 2, "between": ["E", "E"], "largest_moves": "Sn by 0.8 Å, Sn by 0.8 Å and In by 0.7 Å", "r2SCAN_energies_along_it_eV": [0.33, 0.35, 0.37, 0.35, 0.33]}], "a_sequence_of_hops_that_repeats": [1, 2, 1], "at_the_highest_saddle": "Nearest to the guest are 1 O at 2.17 Å and 1 Sn at 2.70 Å."}, "r2SCAN_as_relaxed_by_sites_in_the_supercell_eV": {"64": 0.31, "216": 0.51, "64, for the larger cell's form and saddle": 0.32}, "structures": {"about": "The cells are the host's r²SCAN ones. The atoms are those within 4.5 Å of the guest, in Å from it, as r²SCAN relaxed them. The saddle needn't lie beside the lowest form.", "space_group": "P4/nmm (129)", "conventional_cell_ang": [[3.808, 0.0, 0.0], [0.0, 3.808, 0.0], [0.0, 0.0, 4.94]], "supercell_ang": [[-11.423, 11.423, 0.0], [-11.423, -11.423, 0.0], [11.423, 0.0, 14.819]], "lowest_form": ["In 0.00 0.00 0.00", "O 1.96 0.00 -0.91", "O 0.00 1.96 -0.91", "O -1.96 0.03 -1.31", "O 0.04 -1.97 -1.30", "Sn -1.74 -1.74 1.23", "Sn 1.95 1.95 -2.03", "Sn -1.86 2.03 -2.15", "Sn 2.03 -1.86 -2.15", "Sn -1.90 -1.91 -2.34", "Sn -3.73 0.01 -0.04", "Sn 0.02 -3.74 -0.04", "Sn 3.82 0.03 0.30", "Sn 0.03 3.82 0.30", "Sn 1.93 1.93 3.08", "Sn 1.92 -1.83 3.21", "Sn -1.83 1.92 3.21", "O -3.74 1.99 -0.94", "O 2.00 -3.75 -0.95", "O 1.92 3.82 -0.85", "O 3.82 1.92 -0.85", "O 3.88 -1.85 -0.85", "O -1.85 3.89 -0.85", "O -3.85 -1.92 -1.15", "O -1.91 -3.86 -1.15"], "highest_saddle": ["In 0.00 0.00 0.00", "O -0.84 -0.48 -1.94", "Sn 2.50 -0.98 -0.28", "O 1.25 1.47 -1.99", "Sn -0.68 1.48 2.31", "Sn -2.78 -0.58 -0.83", "Sn -0.59 -2.44 2.10", "O 1.59 -2.36 -1.64", "O -0.61 -0.49 3.28", "Sn -0.64 1.41 -3.06", "Sn 1.27 3.19 -0.69", "O -2.71 1.35 -1.83", "O 1.28 1.42 3.21", "O -0.73 3.20 -1.80", "Sn -0.55 -2.37 -2.94", "O -2.56 -2.48 -1.95", "Sn 3.22 1.40 2.06", "O 3.49 -0.43 -2.08", "Sn -2.59 3.25 -0.68", "O 1.29 -2.45 3.28", "O -2.55 1.39 3.33"]}, "warnings_in_any_run_including_those_set_aside": {"cutoff_below_recommended": "The cutoff of 420 eV is below the recommended 500 eV.", "neb_end_point": "The first end point has a residual force of 0.488 eV/Å, so the barrier from this end point is underestimated.", "barrier_in_doubt": "The path is highest at an end point, so it has no barrier, to the accuracy of force_tolerance.", "lost_moment": "An atom or the cell lost its initial magnetic moment.", "gap_may_close": "The band gap may be spurious or overestimated because this calculation uses exact exchange with too few k-points."}, "run_times": ["a first look at one charge, with several r²SCAN relaxations side by side, in our DFT code (65 atoms): 129 s on 16 vCPUs (AMD EPYC).", "a stretch of the search, which is many r²SCAN relaxations and elastic bands, in our DFT code, 7 runs (65 to 217 atoms): 2,987 to 7,412 s each on 16 vCPUs (AMD EPYC).", "r²SCAN single point, in our DFT code, 2 runs (65 atoms): 16 to 20 s each on 16 vCPUs (AMD EPYC).", "r²SCAN single point, at the higher cutoff and on the finer mesh, in our DFT code, 8 runs (217 atoms): 347 to 463 s each on 16 vCPUs (AMD EPYC).", "relaxations in r²SCAN and then in HSE06, in our DFT code, 3 runs (65 atoms): 74 to 180 s each on 16 vCPUs (AMD EPYC, Intel Xeon).", "elastic bands in r²SCAN and then in HSE06, with their ends' relaxations, in our DFT code, 5 runs (65 atoms): 276 to 876 s each on 16 vCPUs (AMD EPYC).", "HSE06 single point, in our DFT code (65 atoms): 61 s on 16 vCPUs (AMD EPYC).", "r²SCAN single points that test a closed shell against spin-polarised states, in our DFT code (217 atoms): 754 s on 16 vCPUs (AMD EPYC).", "r²SCAN and HSE06 single points that test a closed shell against spin-polarised states, in our DFT code, 2 runs (65 atoms): 436 to 447 s each on 16 vCPUs (AMD EPYC)."]}